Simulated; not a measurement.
{"formula": "Cu15Zn4Ge", "space_group": "P4/mmm", "property": "Bader charges", "method": {"name": "r²SCAN, with Bader's analysis of the density", "program": "our DFT code", "known_error": "In our tests on over 100 crystals, our DFT code's and VASP's mean charges of an element differed by 0.01 e in the median, and by about 0.3 e at most, in perchlorates, where our DFT code's match a calculation with all the electrons."}, "notes": ["Sites are numbered by element in the order of the structure's list, and are given only where an element's atoms differ by 0.05 e or more.", "A Bader charge is not an oxidation state: in a salt it's usually smaller, and in an alloy it also counts how the atoms share the space.", "Our own script averages the atoms' charges, and gives any maximum of the density on a bond between two like atoms of a non-metal or metalloid to those atoms.", "Electrons between the atoms, as in an electride, count as an atom's unless the density has a maximum there."], "values": {"mean_charges_e": {"Cu": -0.06, "Zn": 0.23, "Ge": -0.11}, "charges_of_unlike_sites_e": {"Cu1": 0.02, "Cu2": -0.08, "Cu3": -0.07, "Cu4": -0.07, "Cu5": -0.02, "Cu6": -0.08}, "mean_basin_volumes_Å3": {"Cu": 11.9, "Zn": 11.7, "Ge": 14.6}}, "structure": {"cell": {"a": 3.645, "c": 18.055}, "sites": [["Cu", "1a", 0, 0, 0], ["Cu", "2e", 0, 0.5, 0.5], ["Cu", "2g", 0, 0, 0.2012], ["Cu", "2g", 0, 0, 0.4006], ["Cu", "4i", 0, 0.5, 0.1012], ["Cu", "4i", 0, 0.5, 0.3012], ["Zn", "2h", 0.5, 0.5, 0.202], ["Zn", "2h", 0.5, 0.5, 0.4007], ["Ge", "1c", 0.5, 0.5, 0]], "relaxed_in": "r²SCAN", "starting_structure": "a calculated one from the Alexandria database"}, "ground_state": {"method": "r²SCAN", "program": "our DFT code", "energy_above_hull_meV_per_atom": 7, "magnetic_order": "none"}, "run_times": {"this_property": ["Our DFT code, r²SCAN single point with Bader charges (20 atoms, 900 k-points): 67 s on 16 vCPUs (Intel Xeon)."]}}